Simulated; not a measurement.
{"step": "Co(tmeda)Cl2* → CoCl2* + tmeda*", "covered_by": "Cl*, 10 in the cell, or 6.4 a nm²", "abbreviations": {"tmeda": "tetramethylethylenediamine, C6H16N2"}, "face": "CoSi(100)", "about": "Part of a network of reactions for the thermal atomic layer deposition of CoSi on itself. The slab was cut from the crystal at rev-vdW-DF2's lattice (a = 4.419 Å), and is 7.5 Å thick, with its lowest 50% of atoms held and Co and Si outermost. In rev-vdW-DF2 it had the lowest surface energy, by only 1 to 3%, of 29 endings of 6 low-index faces that aren't polar, each in its smallest cell, at chemical potentials midway between those of the film's equilibria with its two neighbouring solids. In rev-vdW-DF2's tests of this slab with Cl, CO and an adatom, a finer k-mesh than the energies' moved an energy of adsorption by up to 0.008 eV (0.5%), a wider cell (where the site was the same) by 0.005 eV (0.3%), and more held layers by 0.01 eV (0.7%), where the percentages are of those energies' mean size. The clean slab has no moment in rev-vdW-DF2, but r²SCAN+rVV10 has a magnetic state that is 20 meV an atom lower, which isn't used.", "method": "Plane-wave PAW DFT in our DFT code. rev-vdW-DF2 made the structures and vibrations, from starts that learned potentials proposed, and r²SCAN+rVV10, optB88-vdW and RPBE are single points on those structures. optB88-vdW is close kin to rev-vdW-DF2, so their agreement shows little. RPBE has no dispersion, so it binds large fragments too weakly, to the slab and to each other. A star marks what is adsorbed. Energies are electronic, with no zero-point energy unless they say so. PET-MAD ran with D3 dispersion. The slab is Co64Si64, with its lowest 64 atoms held, in a cell of 1.56 nm² by 27.5 Å, with a dipole correction. Its k-mesh is 2×2 shifted for structures and 2×2 shifted for energies, which are extrapolated from a Gaussian smearing of 0.2 eV. Each energy had a search for lower electronic states. rev-vdW-DF2's also tested for a magnet, and the other methods have spin only where it found one. In a bond or a structure the slab's atoms are marked (s) and the layer's (l), and z is from the slab's highest atom under the layer alone. Atoms count as bonded within 1.22 times the sum of their covalent radii plus 0.1 Å, and hollows of different stacking aren't told apart. Wavenumbers are with the slab held still, so by the reduced mass the stretch of a bond to one of its atoms is too low, by up to about half where that atom is much the lighter. The layer is held still too, so the stretch of a heavy atom's bond to one of its light atoms can be several times too low. The layer's copies are spectators, and whatever the equation names is added to them. Every structure has that same count, which stay whole on the slab but are arranged anew, and its energy is taken against the layer alone, as its own search arranged it, which needn't be the lowest way. What is added can squeeze the spectators into the rest of a small cell, which can cost more than on a wide face at this coverage. Only a metal atom that is added, bare or in a complex, may bond to spectators, and not if one of its ligands is their like. Any other bond to one counts as another species, and so as another step. Whether such a layer would form, or last at a process's temperature, isn't tested here. Each reactant and product is at its lowest found, in a cell of its own with the whole layer. But Co(tmeda)Cl2* was sought by landing the free molecule, so a lower form may lie behind a barrier. A path may pass through such a form, and the values still count from the given one.", "the_layer_alone_in_rev-vdW-DF2": {"copies_by_their_bonds": {"Cl to 1 Co and 1 Si": 6, "Cl to 1 Co": 2, "Cl to 1 Si": 2}}, "search": "The learned potential PET-MAD began 64 scans, tried tops in 224 further arrangements of the spectators, and refined the lowest. Another search began from a low pose of Co(tmeda)Cl2* that DFT had relaxed. DFT tried only the lowest few paths, and a lower one may exist. Moves between sites, of the spectators too, are taken to be faster than the step.", "known_errors": ["Against 15 barriers of small molecules on Ru, Rh, Ir and NiAl, derived from measurements (three are those of functionals that match molecular beams, one of them RPBE), the mean absolute error was 0.41 eV (46% of the mean size) in rev-vdW-DF2, 0.50 (55%) in r²SCAN+rVV10, 0.35 (39%) in optB88-vdW and 0.16 (18%) in RPBE. On average rev-vdW-DF2 put the 7 from the gas 0.56 eV (77%) too low, the 5 splittings on the surface 0.29 eV (31%) too low and the 3 recombinations 0.28 eV (22%) too high. In rev-vdW-DF2, 29 differences between them of over 0.2 eV (0.87 on average) were 58% off, and 86% had the right sign. So rev-vdW-DF2 missed our pass mark (0.2 eV and 25%, with differences under 50% off and 85% right in sign). RPBE met it. Trends between faces are barely tested. No measured case had a halogen, a precursor or a large ligand, or was on Mo or a silicide.", "In all 26 whole reactions that were checked against tabulated enthalpies (of metal halides, carbonyls and RuO₄), all four methods put the way from the gaseous precursor to the film too far uphill, by a mean 1.6 to 1.9 eV a molecule (47% to 57% of the mean size). Their spread doesn't show this error, and how it's shared among the steps is unknown.", "That check is of clean faces. Among spectators only two values were checked, water's binding among O on Ru and CO's barrier to burning among O on Rh (with 0.44 of a layer, against the measured 0.5), and the mean absolute error was 0.18 eV (20% of the mean size) in rev-vdW-DF2, 0.33 (37%) in r²SCAN+rVV10, 0.18 (21%) in optB88-vdW and 0.27 (30%) in RPBE. These are too few for a pass.", "A lower arrangement may exist. A fragment that is no step's reactant has seldom had such a start.", "Of 161 random states and tops on covered faces, a search twice as long from another seed found one lower by over 0.1 eV for 29 (18%), by 1.12 eV at most, and only a higher one for 25. It found one for 1 of the 2 that had none.", "In 14 random cases with no spin in the narrower cells, VASP's r²SCAN+rVV10 gave the saddles' heights over their two ends within 0.008 eV of this program's on average (1.0% of their mean size), and 0.04 eV at worst."], "outcome": "On the lowest proposed path DFT couldn't converge this step's saddle, so the barrier is only an estimate, which may be too high or too low. The top is no stationary point: DFT relaxed it with its reacting coordinates held where PET-MAD's path was highest, and with springs on any other bond within the adsorbate that was about to part. ", "in_rev-vdW-DF2": {"apart": {"Co(tmeda)Cl2*": "Co to 1 Si; Cl to 1 Co (×2)"}, "at_the_top": {"bonds_to_the_slab_Å": {"Co1–Si(s)": [2.14], "Co1–Co(s)": [2.5, 2.58, 2.64], "Cl26–Co(s)": [2.19], "Cl27–Co(s)": [2.23]}, "own_bonds_Å": {"C2–N6": 1.46, "N6–C7": 1.46, "N6–C11": 1.46, "C11–C14": 1.53, "C14–N17": 1.46, "N17–C18": 1.46, "N17–C22": 1.46, "Co1–Cl26": 2.15, "Co1–Cl27": 2.16}, "bader_charge_e": -0.38, "bader_charges_e": {"Co1": 0.27, "C2": 0.32, "N6": -0.94, "C7": 0.33, "C11": 0.34, "C14": 0.34, "N17": -0.94, "C18": 0.33, "C22": 0.33, "Cl26": -0.42, "Cl27": -0.44}, "work_function_eV": {"the_layer_alone": 6.02, "with_it": 5.08}, "moment_of_the_cell_μB": 0.36, "wavenumbers_cm-1": "29i 44 59 64 78 91 99 102 106 126 132 146 172 192 226 231 241 250 253 261 290 303 314 348 365 379 385 442 447 550 767 785 910 941 1011 1016 1026 1029 1064 1074 1080 1117 1119 1136 1209 1236 1247 1280 1293 1337 1368 1387 1394 1403 1413 1417 1426 1429 1432 1435 1441 1444 1448 1449 1454 2797 2817 2823 2829 2845 2851 2976 2980 2990 2996 3009 3011 3024 3032 3049 3065", "to_the_nearest_spectators_Å": ["H8–Cl(l) 2.65", "H4–Cl(l) 2.70", "Cl27–Cl(l) 3.35"], "structure_Å": "Co1 0.00 0.00 1.21; C2 -2.34 -1.21 3.60; H3 -2.78 -0.22 3.40; H4 -2.47 -1.83 2.71; H5 -2.91 -1.68 4.43; N6 -0.92 -1.08 3.92; C7 -0.33 -2.40 4.14; H8 -0.49 -3.02 3.25; H9 -0.80 -2.90 5.01; H10 0.75 -2.33 4.31; C11 -0.72 -0.16 5.04; H12 -1.13 -0.63 5.96; H13 -1.33 0.73 4.84; C14 0.73 0.24 5.30; H15 0.83 0.48 6.39; H16 1.40 -0.62 5.12; N17 1.22 1.36 4.50; C18 2.67 1.43 4.55; H19 3.10 0.50 4.16; H20 3.05 1.58 5.59; H21 3.03 2.26 3.94; C22 0.62 2.63 4.92; H23 1.04 3.45 4.31; H24 -0.46 2.62 4.76; H25 0.82 2.84 5.99; Cl26 -1.32 1.55 1.92; Cl27 1.66 -1.21 1.88; Co(s) 0.66 0.66 -1.10; Si(s) -1.00 -1.06 -0.35; Co(s) -1.80 1.19 -0.19; Co(s) 1.26 -1.82 -0.22; Cl(l) -2.26 -4.29 1.74; Cl(l) -5.06 -1.83 1.96; Cl(l) 4.75 0.08 1.67"}}, "notes": ["On the clean face's lowest proposed path DFT found no saddle, as it only rises towards the products, so there is no top to compare.", "Co(tmeda)Cl2* is bound differently on the clean face (Co to 2 Co and 2 Si; N to 1 Co; Cl to 1 Co (×2)), so the two faces' values are of unlike states.", "In RPBE the reactant lies above the free molecule at this structure, so barriers and rates from that state mean little there."], "doubts": ["The barrier to getting through the layer from the gas has no estimate here, and may be what limits this step.", "Some of these results are doubtful; see the notes after them."], "notes_on_the_results": {"doubts": ["Co(tmeda)Cl2*, with the layer, moves an atom of the slab by about 1.18 Å, so it doesn't simply lie on the face as that was cut.", "Co(tmeda)Cl2* has a moment, but r²SCAN+rVV10 would make the whole slab a magnet. So that method ran without spin, and its energy includes rev-vdW-DF2's change with spin, of -0.40 eV.", "Co(tmeda)Cl2* on the clean face has a moment, but r²SCAN+rVV10 would make the whole slab a magnet. So that method ran without spin, and its energy includes rev-vdW-DF2's change with spin, of -0.00 eV.", "The top has a moment, but r²SCAN+rVV10 would make the whole slab a magnet. So that method ran without spin, and its energy includes rev-vdW-DF2's change with spin, of 0.00 eV."]}, "run_times": ["a search for a fragment's layers with the learned potential PET-MAD (152 atoms): 6,152 s on 16 vCPUs (AMD EPYC).", "anneals by molecular dynamics, and relaxations with a learned potential, and not DFT (138 atoms): 116 s on one shared H100.", "relaxations with a learned potential, and not DFT (138 atoms): 2 s on one shared H100.", "rev-vdW-DF2 relaxation of a slab in our DFT code, 4 runs (138 atoms): 131 to 196 s each on 16 vCPUs (AMD EPYC).", "rev-vdW-DF2 single point on a slab in our DFT code, with a search for lower electronic states, 5 runs (138 to 165 atoms): 87 to 3,674 s each on 16 vCPUs (AMD EPYC, Intel Xeon).", "a search for a fragment's poses with the learned potential PET-MAD (155 atoms): 836 s on 16 vCPUs (AMD EPYC).", "a search for a step's saddles with the learned potential PET-MAD, 3 runs (155 to 165 atoms): 4,291 to 10,873 s each on 16 vCPUs (AMD EPYC, Intel Xeon).", "a search for a fragment's poses among spectators with the learned potential PET-MAD (165 atoms): 1,594 s on 16 vCPUs (AMD EPYC).", "rev-vdW-DF2 search for a saddle and its ends in our DFT code, with the learned potential PET-MAD choosing the steps, 2 runs (165 atoms): 12,552 to 17,491 s each on 16 vCPUs (Intel Xeon).", "r²SCAN+rVV10 single point on a slab in our DFT code, with a search for lower electronic states, 2 runs (138 to 165 atoms): 441 to 497 s each on 16 vCPUs (AMD EPYC, Intel Xeon).", "optB88-vdW single point on a slab in our DFT code, with a search for lower electronic states, 2 runs (138 to 165 atoms): 100 to 4,169 s each on 16 vCPUs (AMD EPYC, Intel Xeon).", "RPBE single point on a slab in our DFT code, with a search for lower electronic states, 2 runs (138 to 165 atoms): 64 to 3,001 s each on 16 vCPUs (AMD EPYC, Intel Xeon).", "rev-vdW-DF2 force constants of an adsorbate by finite differences in our DFT code, 5 runs (165 atoms): 1,543 to 6,328 s each on 16 vCPUs (AMD EPYC, Intel Xeon)."]}